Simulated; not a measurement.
{"formula": "BaGaAlTe4", "space_group": "P4/nbm", "property": "point defect", "of": {"defect": "Al vacancy"}, "method": {"name": "r²SCAN+rVV10 supercell at one k-point, searched from several starting structures in PBEsol, corrected for its size, and set against HSE06's band edges", "program": "VASP 6.6.1, with our DFT code for the band edges and the permittivity, and pydefect 0.10.1 for the correction", "known_error": "This sort of defect wasn't checked systematically, but donors' levels deeper than 0.1 eV were 0.4 eV from measured ones on average, and anion vacancies' 0.6 eV, and localised holes were up to 0.8 eV too deep; formation energies were 0.5 eV off for Schottky and Frenkel pairs, nearly all in halides, and a like calculation of neutral oxygen vacancies was 0.8 eV off."}, "notes": ["Charges from +3 to −3 were calculated, in a supercell of 56 atoms whose images lie 13.4 Å apart. There, at one mean-value k-point, away from Γ, VASP relaxed 35 defect structures with PBEsol, and then, with r²SCAN+rVV10, the best at each charge that the defect held. A relaxation stops, often at its first step in the second functional, once it is predicted to gain under 4 meV more in the first or 8 meV in the second, and that gain is counted. One that runs out of steps may have up to 50 meV left. The size correction (after Kumagai and Oba) uses a static permittivity of 9.3 to 11.8 by axis.", "At a charge of −1 or above, the vacancy's holes can bond the anions around it in many ways. So further starting structures brought those anions together, or moved one towards the empty site. The most promising new structures, if any, were also relaxed in r²SCAN+rVV10, and count where it finds them clearly lower. A still lower one isn't ruled out.", "The remaining notes are on the crystal's structure and ground state.", "The gap in r²SCAN+rVV10 is typically 20 to 30% too narrow, by our tests.", "With spin–orbit coupling a gap in r²SCAN+rVV10 is usually too narrow, so it needn't be nearer the real one than the gap without."], "caution": "Some of these results are doubtful; see the notes after them.", "structure": {"origin_choice": 2, "cell": {"a": 8.511, "c": 6.724}, "sites": [["Ba", "2a", 0.25, 0.25, 0], ["Ga", "2c", 0.75, 0.25, 0], ["Al", "2d", 0.75, 0.25, 0.5], ["Te", "8m", 0.0812, 0.9188, 0.2525]], "relaxed_in": "r²SCAN+rVV10", "starting_structure": "a calculated one, made by putting other elements into a structure from the Materials Project or the Crystallography Open Database and relaxing it with the learned potential PET-OMat"}, "values": {"host_band_gap_eV": 1.67, "stable_charges": null, "transition_levels": [{"charges": "+2/+1", "above_valence_band_eV": 0.31, "below_conduction_band_eV": 1.35}, {"charges": "+1/-1", "above_valence_band_eV": null, "below_conduction_band_eV": null}, {"charges": "-1/-2", "above_valence_band_eV": null, "below_conduction_band_eV": null}], "formation_energy_with_fermi_level_at_valence_band_top_eV": {"+2": 1.21, "+1": 1.52, "-1": 2.87, "-2": 4.1, "-3": 5.83}, "formation_energy_with_fermi_level_in_mid_gap_eV": 2.04, "growth_for_these_energies": {"favours_the_defect": "most", "chemical_potentials_from_elements_at_0_K_eV": {"Al": -1.55}, "in_equilibrium_with": ["elemental Te", "solid BaGa₂Te₄ (structure by analogy)", "solid BaTe₃ from the Materials Project"]}, "opposite_growth": {"chemical_potentials_from_elements_at_0_K_eV": {"Al": -0.65}, "in_equilibrium_with": ["solid BaAl₂Te₄ from the Materials Project", "solid BaTe from the Materials Project", "solid GaTe from the Materials Project"], "adds_to_formation_energy_eV": 0.9}, "unpaired_electrons": {"+2": 1, "+1": 0, "-1": 0, "-2": 1}, "capture_of_a_carrier": {"charge_before": 2, "captures": "electron", "zero_phonon_line_eV": 1.35, "relaxation_energy_eV": 0.54, "mean_phonon_energy_meV": null, "huang_rhys_factor": null, "classical_barrier_to_nonradiative_capture_eV": null, "emission_peak_if_radiative_eV": 0.82, "emission_width_at_300_K_eV": 0.39}}, "ground_state": {"method": "r²SCAN+rVV10", "program": "our DFT code", "energy_above_hull_meV_per_atom": 0, "magnetic_order": "none"}, "notes_on_the_results": {"notes": ["Aligned by the mean electrostatic potential, HSE06's valence-band top lies 0.20 eV below r²SCAN+rVV10's, and its conduction-band bottom 0.17 eV above r²SCAN+rVV10's, whose gap is 1.29 eV with the supercell's settings. These values leave out spin–orbit coupling, which narrows the ground state's gap by 0.25 eV. Unless it is said below, a deep level stays put while those edges move, so its depth changes by that edge's shift.", "The level (−1/−2) isn't settled, since if the localised hole comes out too deep, it comes out too near the valence band. The crossing (−1/−3) doesn't depend on that, and lies 1.48 eV above the valence-band top.", "At a charge of −3, its 4 nearest Te (at first 2.63 Å away) move about 0.1 Å outwards. At a charge of −1, its 4 nearest Te (at first 2.63 Å away) move by up to 0.1 Å outwards and 0.5 Å inwards, and two Te have formed a bond of 2.86 Å. At a charge of +1, its 4 nearest Te (at first 2.63 Å away) move about 0.45 Å inwards, and 4 atoms have between them formed 2 Te–Te bonds of 2.90 Å. At a charge of +2, with one unpaired electron and 76% of the atoms' spin on four Te, one Te atom nearby moves 2.5 Å, into the empty site, and then has 3 Te at 2.86 to 2.90 Å. At a charge of −2 the defect has the localised hole. It is shared by two Te, which close from 4.23 to 3.84 Å and hold 39% of its orbital each.", "At a charge of +2 the defect can capture an electron from the conduction-band bottom, which frees 1.35 eV. The atoms then rearrange, by 28.5 amu^½ Å in mass-weighted distance, and give 0.54 eV to phonons, so the emission peaks at 0.82 eV. Of that relaxation, 0.04 eV is the correction for the cell's size, mostly for the ions' polarisation beyond it. The motion and its forces are only those within the cell. An atom moves by 1.5 Å or more, so that distance is too long if a like site lies nearer. By the forces that set off that motion, the phonons' mean energy is 9 meV, and so the Huang–Rhys factor is 61. That makes the band 0.16 eV wide at half its height in the cold, and 0.39 eV at 300 K. The two states' parabolas cross 0.31 eV up, which is the classical barrier to capture without light. Any error in HSE06's gap passes into these energies. One pair of parabolas doesn't describe so long a move, so the phonons' energy, the Huang–Rhys factor and the barrier can't be trusted. In our tests in GaN, this method's emission peaks were 0.15 to 0.9 eV too low.", "These further numbers aren't settled. States at a charge of +3 and 0 aren't counted, since this method can't put a further, loosely held hole on the same footing as the trapped first one. If they are counted, then by r²SCAN+rVV10's own states, at +3, +2, +1, 0, −1, −2 and −3, without the trapped one, (+3/+2) lies 0.06 eV above the valence-band top, (+1/0) lies 0.51 eV above the valence-band top and (0/−1) lies 0.83 eV below the conduction-band bottom. With the Fermi level at (+1/−1), the uncounted state at a charge of 0 lies 0.16 eV below the two that cross there. That leaves the list of stable charges and the level (+1/−1) unsettled.", "The charge 0 came out stable among r²SCAN's own states, so the level that skips it may be false.", "These numbers aren't settled, and are only for information. The charges that came out stable are +2, +1, −1 and −2. Counted from the valence-band top, the runs put the level (+1/−1) at 0.68 eV and the level (−1/−2) at 1.22 eV.", "The size correction reaches 1.8 eV, so the energy at a charge of −3 is less sure. At a charge of +2 it has in effect become Te on Al's site beside a vacancy of Te. No barrier to that change was calculated, so a plain vacancy may persist, with other levels. Only the nearest neighbours are listed, so longer bonds may be left out."]}, "run_times": {"this_property": ["Our DFT code, r²SCAN single point, 2 runs (14 atoms): 13 s (24 k-points) and 21 s (72 k-points) on 4 vCPUs (AMD EPYC).", "Our DFT code, r²SCAN single point with band energies (14 atoms, 24 k-points, bands at 34 k-points): 16 s on 16 vCPUs (AMD EPYC).", "Our DFT code, r²SCAN single point with band energies, 2 runs (14 atoms, 24 k-points): 19 s (bands at 11 k-points) and 19 s (bands at 8 k-points) on 4 vCPUs (AMD EPYC).", "Our DFT code, HSE06 single point with band energies (14 atoms, 36 k-points, bands at 1 k-point): 3.0 min on 16 vCPUs (AMD EPYC).", "Our DFT code, r²SCAN single point with band energies (14 atoms, 54 k-points, bands at 4 k-points): 16 s on 4 vCPUs (AMD EPYC).", "Our DFT code, r²SCAN DFPT Γ-point phonons, permittivity and Born charges with their ground state (14 atoms, 54 k-points, further k-points of its own for the field's response): 78 s on 16 vCPUs (AMD EPYC).", "pydefect, finite-size charge corrections, 48 runs: 2 to 4 s each on 4 vCPUs, summing to 1.7 min.", "Its runs, timed or not, include those on the perfect crystal, and any on an element, but not those behind its hull of competing phases."]}}